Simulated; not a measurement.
{"formula": "Rb2K2Sb2O5", "space_group": "Cm", "property": "electric field gradients and quadrupole couplings", "method": {"name": "r²SCAN", "program": "dft", "known_error": "In our tests on 74 crystals, 83 quadrupole couplings of various elements lay typically 10% from the measured ones, and within 25% four times in five, though small ones can be far off."}, "notes": ["The gradients are for atoms at rest. Vzz is the tensor's principal value of largest size. A coupling is the size of eQVzz/h, for the isotope's tabulated quadrupole moment Q (Stone, IAEA, INDC(NDS)-0833, 2021). A site's number counts its element's sites in the structure's order.", "Spin–orbit coupling is left out, which can move the gradients at and beside Sb. In our tests it moved some heavy elements' by next to nothing, and Bi's in Bi₂Se₃ by over half.", "The remaining notes are on the crystal's structure and ground state.", "The gap in r²SCAN is typically 20 to 30% too narrow, by our tests."], "caution": "Some of these results are doubtful; see the notes after them.", "structure": {"cell": {"a": 9.935, "b": 6.543, "c": 7.689, "beta": 97.77}, "sites": [["Rb", "2a", 0, 0, 0], ["Rb", "2a", 0.3282, 0, 0.3594], ["K", "2a", -0.003, 0, 0.5054], ["K", "2a", 0.6607, 0, 0.6454], ["Sb", "2a", 0.3579, 0, 0.8433], ["Sb", "2a", 0.6617, 0, 0.1909], ["O", "2a", 0.5545, 0, 0.9512], ["O", "4b", 0.0803, 0.2756, 0.2969], ["O", "4b", 0.3745, 0.2265, 0.6907]], "relaxed_in": "r²SCAN", "starting_structure": "a calculated one from the Open Quantum Materials Database"}, "values": {"sites": {"Rb1": {"Vzz_1e21_V_per_m2": 7.16, "asymmetry": 0.45, "isotope": "87Rb", "quadrupole_coupling_size_MHz": 23.1, "highest_NQR_line_MHz": 11.9}, "Rb2": {"Vzz_1e21_V_per_m2": -3.47, "asymmetry": 0.06, "isotope": "87Rb", "quadrupole_coupling_size_MHz": 11.2, "highest_NQR_line_MHz": 5.61}, "K1": {"Vzz_1e21_V_per_m2": 6.06, "asymmetry": 0.14, "isotope": "39K", "quadrupole_coupling_size_MHz": 8.84, "highest_NQR_line_MHz": 4.43}, "K2": {"Vzz_1e21_V_per_m2": 0.78, "asymmetry": 0.86, "isotope": "39K", "quadrupole_coupling_size_MHz": 1.14, "highest_NQR_line_MHz": 0.636}, "Sb1": {"Vzz_1e21_V_per_m2": -32.7, "asymmetry": 0.81, "Vzz_axis": "at 55° to its shortest bond (to O)", "isotope": "121Sb", "quadrupole_coupling_size_MHz": 429, "highest_NQR_line_MHz": 117}, "Sb2": {"Vzz_1e21_V_per_m2": -33.3, "asymmetry": 0.79, "Vzz_axis": "at 55° to its shortest bond (to O)", "isotope": "121Sb", "quadrupole_coupling_size_MHz": 437, "highest_NQR_line_MHz": 120}, "O1": {"Vzz_1e21_V_per_m2": 9.77, "asymmetry": 0.27, "isotope": "17O", "quadrupole_coupling_size_MHz": 6.05, "highest_NQR_line_MHz": 1.79}, "O2": {"Vzz_1e21_V_per_m2": 7.7, "asymmetry": 0.31, "isotope": "17O", "quadrupole_coupling_size_MHz": 4.76, "highest_NQR_line_MHz": 1.4}, "O3": {"Vzz_1e21_V_per_m2": 7.78, "asymmetry": 0.28, "isotope": "17O", "quadrupole_coupling_size_MHz": 4.82, "highest_NQR_line_MHz": 1.42}}}, "ground_state": {"method": "r²SCAN", "program": "dft", "energy_above_hull_meV_per_atom": 14, "magnetic_order": "none"}, "notes_on_the_results": {"notes": ["By Löwdin's projections, Sb1's p orbital along the axis of Vzz holds 0.99 electrons, and the two across it 0.62 each on average; Sb2's p orbital along the axis of Vzz holds 1.00 electrons, and the two across it 0.61 each on average. These counts move charge from anions to cations, so they compare only between sites with like neighbours, and to about 0.03 electron. In our tests such counts followed large changes of a gradient, but not always those of about 10%.", "Where the asymmetry is near 1, Vzz's sign and axis say little."]}, "run_times": {"this_property": ["r²SCAN single point with electric field gradients (11 atoms, 180 k-points): 41 s on 4 vCPUs (Intel Xeon).", "r²SCAN single point (11 atoms, 180 k-points): 64 s on 4 vCPUs (Intel Xeon).", "Together these used 7.0 vCPU-minutes."]}}